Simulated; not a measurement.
{"formula": "SrY5Mg6", "space_group": "Immm", "property": "electric field gradients and quadrupole couplings", "method": {"name": "r²SCAN", "program": "dft", "known_error": "These runs use the DFT code's usual PAW data, as the ground state did."}, "notes": ["The gradients are for atoms at rest. Vzz is the tensor's principal value of largest size. A coupling is the size of eQVzz/h, for the isotope's tabulated quadrupole moment Q (Stone, IAEA, INDC(NDS)-0833, 2021). A site's number counts its element's sites in the structure's order.", "The gradients are those of the magnetic state, whose order, uneven filling of the orbitals or slight distortion can give a site a gradient or an asymmetry that the structure's symmetry forbids. Where it makes a site's atoms differ, the largest is given. An NQR line leaves out the hyperfine field of that order, which would split it.", "The remaining notes are on the crystal's structure and ground state.", "r²SCAN can give a metal moments that are too large, or that the real one lacks, and can choose the wrong order."], "caution": "Some of these results are doubtful; see the notes after them.", "structure": {"cell": {"a": 5.47, "b": 7.763, "c": 16.398}, "sites": [["Sr", "2a", 0, 0, 0], ["Y", "2d", 0.5, 0, 0.5], ["Y", "4i", 0, 0, 0.3323], ["Y", "4j", 0.5, 0, 0.1649], ["Mg", "4h", 0, 0.2327, 0.5], ["Mg", "8l", 0, 0.2581, 0.1712]], "relaxed_in": "r²SCAN", "starting_structure": "a calculated one from the Alexandria database"}, "values": {"sites": {"Sr": {"Vzz_1e21_V_per_m2": 0.82, "asymmetry": 0.74, "isotope": "87Sr", "quadrupole_coupling_size_MHz": 6.05, "highest_NQR_line_MHz": 0.962}, "Y1": {"Vzz_1e21_V_per_m2": 3.93, "asymmetry": 0.13}, "Y2": {"Vzz_1e21_V_per_m2": -0.46, "asymmetry": 0.46}, "Y3": {"Vzz_1e21_V_per_m2": -2.13, "asymmetry": 0.02}, "Mg1": {"Vzz_1e21_V_per_m2": 0.34, "asymmetry": 0.78, "Vzz_axis": "along a", "isotope": "25Mg", "quadrupole_coupling_size_MHz": 1.62, "highest_NQR_line_MHz": 0.446}, "Mg2": {"Vzz_1e21_V_per_m2": 0.3, "asymmetry": 0.01, "Vzz_axis": "along its bonds to Sr and Y", "isotope": "25Mg", "quadrupole_coupling_size_MHz": 1.47, "highest_NQR_line_MHz": 0.44}}}, "ground_state": {"method": "r²SCAN", "program": "dft", "energy_above_hull_meV_per_atom": 34, "magnetic_order": "ferromagnetic"}, "notes_on_the_results": {"notes": ["At Sr, Y1, Y2 and Y3, a coarser mesh of k-points may change the gradient by up to a quarter, or by 0.04 × 10²¹ V/m² where it is small."]}, "run_times": {"this_property": ["r²SCAN single point with electric field gradients (12 atoms, 540 k-points, spin-polarised): 3.1 min on 16 vCPUs (Intel Xeon).", "r²SCAN single point with electric field gradients on a coarser k-mesh as a check (12 atoms, 243 k-points, spin-polarised): 2.9 min on 4 vCPUs (Intel Xeon).", "Together these used 61 vCPU-minutes."]}}